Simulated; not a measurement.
{"formula": "C18H12Br2O2", "space_group": "P2_1", "property": "relaxed structure and formation energy", "method": {"name": "r²SCAN+rVV10", "program": "dft", "known_error": "On molecular and organic crystals with hydrogen in our tests, none with a Hubbard U, it put 14 formation energies 0.1 eV per atom below their measured enthalpies, and made volumes 5% too small, on average. Its competing phases and elements may have used any of our builds. Put on one zero, their energies agreed within 0.13 meV per atom in nine of ten, but about one magnetic run in fifty ended in another state."}, "notes": ["DFT took every step of the relaxation. No distortion of lower symmetry was looked for, except any that an order of spins or orbitals brings, so the crystal may be unstable against one.", "The hull is built from a list of measured and predicted phases of these elements, in the same method. Most of those were relaxed by a learned potential and then loosely by DFT, which in a few left the potential's cell as it was.", "The formation energy leaves out zero-point energy, which matters with so much hydrogen.", "The cohesive energy is relative to free atoms, and not to free molecules.", "An organic compound can lie far above the hull and still keep, since its bonds change only over high barriers.", "The groups are judged by their atoms' distances, and leave out bonds to metals.", "A label such as C1 counts that element's sites, in the structure's order.", "The formation energy is relative to graphite, H₂ molecules, O₂ molecules and solid Br₂.", "Our list of phases has no other structure of this formula, so none was compared.", "In a crystal of molecules, the gap in r²SCAN+rVV10 was typically 35 to 45% narrower than by G₀W₀ in our tests."], "caution": "Some of these results are doubtful; see the notes after them.", "structure": {"cell": {"a": 4.217, "b": 17.732, "c": 9.574, "beta": 92.48}, "sites": [["C", "2a", 0.0149, 0, 0.0789], ["C", "2a", 0.0214, 0.8683, 0.5668], ["C", "2a", 0.039, 0.101, 0.2533], ["C", "2a", 0.0482, 0.2032, 0.4276], ["C", "2a", 0.0755, 0.7287, 0.3405], ["C", "2a", 0.1357, 0.0277, 0.2118], ["C", "2a", 0.1505, 0.1302, 0.3849], ["C", "2a", 0.1495, 0.7459, 0.6575], ["C", "2a", 0.1706, 0.6444, 0.8335], ["C", "2a", 0.1757, 0.5433, 1.0076], ["C", "2a", 0.2681, 0.7171, 0.7894], ["C", "2a", 0.2808, 0.6167, 0.9668], ["C", "2a", 0.3448, 0.9866, 0.3003], ["C", "2a", 0.3566, 0.0871, 0.4708], ["C", "2a", 0.4539, 0.0166, 0.4274], ["C", "2a", 0.4198, 0.2319, -0.0045], ["C", "2a", 0.474, 0.7599, 0.8757], ["C", "2a", 0.4858, 0.6616, 0.0504], ["H", "2a", 0.0122, 0.2656, 0.7435], ["H", "2a", 0.2129, 0.3558, 0.3951], ["H", "2a", 0.1016, 0.9237, 0.6031], ["H", "2a", -0.0119, 0.3673, 0.5473], ["H", "2a", 0.1028, 0.6713, 0.3004], ["H", "2a", 0.3046, 0.7492, 0.3823], ["H", "2a", 0.2581, 0.2656, 0.9307], ["H", "2a", 0.4245, 0.9315, 0.2684], ["H", "2a", 0.442, 0.1101, 0.5702], ["H", "2a", 0.3794, 0.4844, 0.507], ["H", "2a", 0.4252, 0.1405, 0.8493], ["H", "2a", 0.4494, 0.3147, 0.1592], ["O", "2a", 0.1582, 0.2298, 0.5549], ["O", "2a", 0.2519, 0.8158, 0.6233], ["Br", "2a", 0.1289, 0.9009, 0.0267], ["Br", "2a", 0.3061, 0.5084, 0.1883]], "relaxed_in": "r²SCAN+rVV10", "before_relaxation": {"source": "a measured one from the Crystallography Open Database", "space_group": "P2_1", "cell": {"a": 4.198, "b": 18.049, "c": 9.855, "beta": 93.49}, "sites": [["C", "2a", 0.0019, 0, 0.0866], ["C", "2a", 0.0147, 0.8634, 0.6169], ["C", "2a", 0.0293, 0.096, 0.2619], ["C", "2a", 0.0374, 0.1947, 0.4347], ["C", "2a", 0.074, 0.7366, 0.3417], ["C", "2a", 0.1219, 0.0245, 0.221], ["C", "2a", 0.1375, 0.1233, 0.3917], ["C", "2a", 0.1528, 0.7383, 0.6488], ["C", "2a", 0.1718, 0.6415, 0.825], ["C", "2a", 0.1785, 0.5427, 0.9964], ["C", "2a", 0.2643, 0.7125, 0.7797], ["C", "2a", 0.2789, 0.6154, 0.9575], ["C", "2a", 0.3262, 0.9818, 0.3062], ["C", "2a", 0.3382, 0.0781, 0.4762], ["C", "2a", 0.4332, 0.0104, 0.4339], ["C", "2a", 0.4378, 0.2319, 0.0047], ["C", "2a", 0.4586, 0.7571, 0.869], ["C", "2a", 0.4755, 0.662, 0.0399], ["H", "2a", 0.0321, 0.2521, 0.7414], ["H", "2a", 0.0484, 0.3677, 0.2924], ["H", "2a", 0.0976, 0.9095, 0.5886], ["H", "2a", 0.1647, 0.3502, 0.4414], ["H", "2a", 0.2011, 0.6943, 0.3259], ["H", "2a", 0.2065, 0.7755, 0.3773], ["H", "2a", 0.3031, 0.2622, 0.9472], ["H", "2a", 0.394, 0.9342, 0.2787], ["H", "2a", 0.4111, 0.0958, 0.5634], ["H", "2a", 0.4286, 0.4814, 0.5076], ["H", "2a", 0.4511, 0.1447, 0.8726], ["H", "2a", 0.4836, 0.3054, 0.1592], ["O", "2a", 0.154, 0.2178, 0.5626], ["O", "2a", 0.2479, 0.8079, 0.61], ["Br", "2a", 0.1178, 0.9019, 0.0346], ["Br", "2a", 0.3205, 0.5104, 0.1746]]}}, "values": {"formation_energy_eV_per_atom": -0.071, "energy_above_hull_meV_per_atom": 230, "cohesive_energy_eV_per_atom": 5.23, "band_gap_eV": 2.02, "gap_is_direct": false, "least_direct_gap_eV": 2.32, "density_g_per_cm3": 1.95, "volume_Å3_per_atom": 10.52, "magnetic_order": "none", "covalent_groups_of_non_metals_per_formula_unit": {"C18H12Br2O2": 1}, "dimensions_of_bonding": 0, "is_polar": true, "nearest_neighbours_Å": {"C–H": 1.08, "C–O": 1.36, "C–C": 1.37, "C–Br": 1.89}, "neighbours": {"C1 and C10": "2 C at 1.37 to 1.44 Å (121 to 122° apart) and 1 Br at 1.89 to 1.90 Å", "C2 and C5": "3 H at 1.09 to 1.10 Å and 1 O at 1.43 to 1.44 Å", "C3, C6, C7, C9, C11 and C12": "3 C at 1.40 to 1.44 Å", "C4 and C8": "2 C at 1.37 to 1.43 Å and 1 O at 1.36 to 1.37 Å", "C13, C14, C15, C16, C17 and C18": "1 H at 1.08 Å and 2 C at 1.38 to 1.40 Å (C–C–C 120 to 121°)", "H1, H2, H3, H4, H5, H6, H7, H8, H9, H10, H11 and H12": "1 C at 1.08 to 1.10 Å", "O1 and O2": "2 C at 1.36 to 1.44 Å (114 to 118° apart)", "Br1 and Br2": "1 C at 1.89 to 1.90 Å"}, "lowest_mixture_of_other_formulas": [{"formula": "C", "share_of_atoms": 0.485}, {"formula": "(H3O)Br", "space_group": "R3m", "share_of_atoms": 0.294, "formation_energy_eV_per_atom": -0.827, "structure_is_from": "the Materials Project"}, {"formula": "CH4", "space_group": "I-43m", "share_of_atoms": 0.221, "formation_energy_eV_per_atom": -0.258, "structure_is_from": "the Materials Project"}], "energy_above_that_mixture_meV_per_atom": 230}, "measured": ["The calculation began from the structure of COD 7106520 (Chem.Commun., 2011, doi:10.1039/c1cc11827g).", "Measured: volume 10.96 Å³/atom (120 K, diffraction)."], "notes_on_the_results": {"notes": ["The crystal's relaxation moved far from the starting structure.", "The strongest bonds, judged by their lengths, form separate C₁₈H₁₂O₂Br₂ groups, and the shortest contact between those is H–H at 2.03 Å. Between atoms other than H it is C–Br at 3.26 Å.", "Started from a learned potential's guess instead, DFT ends with 66 of the 68 atoms over 0.15 Å from the places that are given, by up to 1.68 Å for H, in a cell that is strained by up to 5%. That is 39 meV lower for all 68 atoms together, though on another k-mesh.", "No moments survive from a start with parallel spins.", "The band gap is indirect, from a point near k = (0.5, 0.03, −0.16) to Γ. The least direct gap lies at Γ. Here k is in the reciprocal axes of the conventional cell."]}, "run_times": {"relaxation_and_ground_state": ["The learned potential PET-MAD, first guess at the structure, which DFT may not use (68 atoms): 64 s on 4 vCPUs (AMD EPYC).", "r²SCAN+rVV10 single point, 2 runs (68 atoms, 12 k-points, spin-polarised): 25 to 67 s each on 16 vCPUs (Intel Xeon).", "r²SCAN+rVV10 relaxation, 6 runs (68 atoms): from 34 s (16 k-points, 2 steps) to 2.5 min (12 k-points, 28 steps) on 16 vCPUs (Intel Xeon), summing to 7.4 min.", "r²SCAN+rVV10 single point with band energies, 3 runs (68 atoms, 16 k-points): from 27 s (bands at 17 k-points) to 69 s (bands at 42 k-points) on 16 vCPUs (Intel Xeon), summing to 2.6 min.", "Together these used 3.1 vCPU-hours."]}}